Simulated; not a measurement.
{"material": "amorphous SiO₂/largely crystalline HfO₂ with an oxide layer of 50% La and 50% Ta", "family": "dipole layers between amorphous silica and largely crystalline hafnia", "design": {"dopant": "La", "codopant": "Ta", "share": 50}, "added_cations_1e14_per_cm2": {"La": 3.63, "Ta": 3.63}, "method": "Learned potentials made this structure. NEP89 quenched the two films, and PET-MAD relaxed them, and then, with every mass set to 25 u, melted the middle of the stack at 5000 K, held it at 3200 K for 4.5 ps, cooled it to 1400 K in 9 ps and then to 100 K, and relaxed it. r²SCAN at 500 eV (PAW, Γ point, dipole correction) then relaxed it for up to 12 steps, towards 0.12 eV/Å. Atoms tagged 0 stayed where the potentials put them, and those tagged 2 moved as one body. The undoped stacks' and crystalline oxides' values were calculated beforehand in the DFT code, with the same PAW files. A threshold shift is the vacuum step of a blank, which is the same stack with a layer of HfO₂, less this stack's.", "check_against_measurements": "This method missed its check: for six elements, differences between mean shifts were 0.32 V off, where 0.25 was allowed and predicting no change gives 0.44. That supports a large change's direction, and not its size. The other quantities are unchecked.", "limits": "There is no silicon channel, gate metal or fixed charge, and the layer was put at the interface by hand. The potentials have no explicit long-range electrostatics. PET-MAD's energies favour large dipoles more than r²SCAN's do, so it probably exaggerates differences between layers. The slab's free faces can set its gap. The melt's height is fixed by an assumed volume for each oxide, which the added thickness mostly repeats.", "note": "This is one small glass. Its step scatters from glass to glass by 0.6 to 1.2 V, depending on the layer, so only the mean of many is a prediction. A state's shares are as the DFT code divides it among the atoms, and another division would give other shares.", "zero_of_the_shifts": "The blank only adds HfO₂ to HfO₂, which should shift nothing, yet its vacuum step lies 0.26 ± 0.05 V from that of the stack with no layer, for an unknown cause. So the zero of these shifts is unsure by about that much, and those from the blank were mostly more negative than the measured ones.", "threshold_shift_of_all_cells_V": {"mean": -0.384, "standard_error": 0.066, "cells": 128, "mean_from_the_stack_with_no_layer": -0.119}, "r2SCAN": {"vacuum_step_hafnia_less_silica_eV": -1.367, "slab_gap_eV": 3.952, "highest_filled_state_shares": {"O": 0.94, "Si": 0.0, "Hf": 0.06, "La": 0.0, "Ta": 0.0}, "lowest_empty_state_shares": {"O": 0.32, "Si": 0.0, "Hf": 0.12, "La": 0.26, "Ta": 0.3}, "threshold_shift_V": 0.072, "largest_force_left_eV_per_angstrom": 0.102, "dopants": {"La": {"effective_coordination_number": 5.17, "oxygen_bond_angstrom": 2.413, "share_of_its_oxygens_on_Si": 0.35, "share_of_its_oxygens_on_Hf": 0.47}, "Ta": {"effective_coordination_number": 4.8, "oxygen_bond_angstrom": 1.93, "share_of_its_oxygens_on_Si": 0.2, "share_of_its_oxygens_on_Hf": 0.6}}, "Si_O_Si_bridges": 43, "oxygens_on_one_Si": 10, "O_O_bonds": 0}, "structure_from_the_learned_potentials": {"cell_angstrom": [10.5, 10.5, 30.0], "elements": "O O Si O O O O Si O O O Si O O O Si O Si Si O O O O O O O Si O Si Si O O O Si O O Si O Si O Si O O O O Si O O Si O Si O O O O Si O O Si O O Si Si O O Si Si O Si Si O O O O Hf O O O O O O O O O Hf Hf O Hf Hf O O Hf O Hf O O O Hf O Hf Hf O O O O O O Hf Hf O O O Hf Hf O O Hf O Hf O O Hf O O O Hf O O O O Hf Hf O Hf O O O Hf O O O O Hf Hf La O O O O O Ta Ta O O O O O La O O O La Ta O La O O Ta", "tags": "100010011000011001001011001001101010111110011001111100111000010011110011221211122212221211122112112121212221221112121211222212211112221121112121111111111111111111111111", "positions_angstrom": [[8.834, 9.574, 9.411], [10.329, 9.98, 5.637], [3.38, 1.358, 6.34], [6.757, 5.049, 8.534], [0.901, 9.371, 9.969], [6.169, 8.656, 5.837], [4.841, 9.188, 8.019], [1.143, 9.455, 11.549], [6.842, 3.855, 10.868], [3.032, 5.545, 5.412], [8.821, 7.913, 5.713], [7.364, 7.682, 6.38], [7.902, 3.769, 6.565], [7.97, 5.63, 12.58], [4.524, 0.761, 10.11], [0.332, 0.782, 6.455], [10.494, 8.426, 7.745], [4.72, 1.976, 8.965], [10.331, 9.633, 8.834], [9.469, 2.91, 8.561], [9.907, 3.672, 14.83], [4.723, 3.605, 9.161], [5.013, 5.693, 10.612], [6.053, 1.148, 8.371], [10.488, 4.592, 6.857], [1.016, 7.548, 5.446], [10.324, 3.474, 9.836], [3.54, 8.05, 6.074], [9.413, 3.357, 7.0], [4.829, 5.898, 12.221], [2.652, 2.742, 12.238], [0.295, 0.471, 8.059], [0.651, 2.283, 10.545], [10.304, 8.426, 6.115], [5.121, 4.458, 12.961], [1.853, 0.997, 6.02], [3.56, 8.244, 15.713], [5.832, 7.115, 12.58], [2.239, 7.306, 13.168], [8.226, 2.94, 12.91], [1.313, 1.828, 11.952], [9.912, 2.078, 6.133], [6.963, 6.157, 6.077], [6.392, 9.355, 10.007], [0.867, 4.615, 9.329], [3.625, 4.202, 6.178], [1.872, 6.428, 7.577], [10.333, 9.363, 12.434], [7.658, 8.465, 9.488], [3.363, 6.219, 12.767], [5.868, 4.581, 9.801], [8.725, 1.188, 14.82], [3.558, 1.579, 7.947], [3.666, 2.724, 5.488], [2.876, 4.563, 17.458], [5.436, 10.271, 9.106], [2.147, 8.219, 11.848], [4.324, 0.111, 5.873], [2.386, 6.914, 6.094], [5.187, 4.408, 6.546], [7.48, 7.823, 7.98], [8.103, 4.17, 11.864], [4.714, 9.126, 6.418], [2.556, 3.998, 7.401], [2.881, 3.708, 14.846], [9.405, 2.433, 13.974], [7.464, 7.166, 12.316], [0.917, 6.602, 13.736], [6.7, 4.818, 6.923], [1.29, 4.928, 7.813], [9.41, 4.209, 10.928], [7.839, 7.422, 10.724], [6.437, 5.747, 24.524], [1.186, 8.501, 22.763], [8.523, 0.815, 16.994], [1.178, 5.773, 22.572], [1.134, 4.3, 19.329], [10.06, 1.834, 20.246], [9.748, 4.626, 20.858], [4.69, 8.503, 22.751], [4.689, 0.528, 22.566], [6.437, 0.497, 24.519], [6.459, 9.991, 20.868], [2.934, 5.748, 24.518], [9.939, 9.621, 23.061], [8.185, 1.784, 24.156], [4.769, 2.178, 18.886], [8.185, 7.033, 24.153], [1.364, 0.843, 20.494], [10.238, 1.999, 17.319], [4.806, 9.24, 15.415], [4.686, 1.786, 24.15], [4.685, 3.251, 22.761], [4.733, 0.651, 20.44], [6.425, 4.63, 20.972], [9.936, 8.185, 24.588], [4.897, 4.747, 18.966], [10.005, 8.604, 19.317], [6.434, 8.188, 24.575], [4.752, 6.206, 20.483], [4.686, 7.038, 24.145], [9.524, 6.835, 15.823], [6.434, 2.938, 24.585], [6.513, 1.935, 20.744], [1.182, 3.248, 22.76], [9.934, 5.744, 24.524], [8.192, 8.498, 22.763], [8.397, 6.031, 17.18], [9.932, 4.368, 23.053], [9.933, 2.936, 24.581], [3.872, 6.627, 15.809], [7.96, 4.718, 18.956], [8.123, 6.132, 20.517], [2.933, 4.369, 23.053], [9.897, 9.853, 20.929], [2.94, 8.187, 24.575], [3.02, 3.498, 19.23], [9.94, 0.495, 24.532], [8.148, 0.649, 20.421], [3.038, 4.73, 20.882], [2.934, 2.937, 24.58], [2.939, 9.62, 23.05], [8.192, 0.522, 22.575], [4.688, 5.773, 22.568], [2.946, 7.262, 20.665], [1.185, 1.784, 24.152], [2.941, 0.496, 24.517], [4.262, 7.19, 18.585], [2.913, 9.841, 20.848], [6.443, 7.168, 20.573], [9.769, 3.519, 19.039], [6.436, 4.369, 23.055], [8.183, 3.244, 22.761], [1.183, 7.035, 24.152], [1.193, 7.432, 18.923], [9.948, 7.178, 20.782], [8.184, 5.772, 22.572], [1.192, 6.007, 20.482], [8.597, 10.107, 18.696], [3.006, 1.962, 20.794], [1.182, 0.526, 22.572], [1.167, 9.957, 18.88], [6.443, 9.62, 23.05], [6.422, 3.352, 19.385], [6.44, 10.197, 14.139], [4.229, 10.045, 18.761], [4.865, 1.571, 14.146], [9.885, 4.694, 17.39], [2.586, 8.362, 14.388], [10.134, 10.01, 16.555], [4.668, 5.286, 16.996], [1.085, 0.646, 17.228], [8.579, 7.293, 18.679], [1.998, 1.787, 18.534], [5.226, 3.629, 16.435], [7.898, 8.319, 13.365], [2.284, 0.881, 15.902], [10.098, 8.578, 14.492], [6.446, 6.014, 16.841], [0.2, 1.905, 13.109], [1.921, 0.35, 11.852], [4.512, 1.156, 16.7], [3.938, 3.088, 13.566], [7.943, 2.14, 18.571], [0.949, 5.033, 15.677], [6.713, 0.386, 16.306], [2.69, 8.726, 17.021], [3.006, 8.514, 19.032]]}, "structure_after_r2SCAN": {"cell_angstrom": [10.5, 10.5, 30.0], "elements": "O O Si O O O O Si O O O Si O O O Si O Si Si O O O O O O O Si O Si Si O O O Si O O Si O Si O Si O O O O Si O O Si O Si O O O O Si O O Si O O Si Si O O Si Si O Si Si O O O O Hf O O O O O O O O O Hf Hf O Hf Hf O O Hf O Hf O O O Hf O Hf Hf O O O O O O Hf Hf O O O Hf Hf O O Hf O Hf O O Hf O O O Hf O O O O Hf Hf O Hf O O O Hf O O O O Hf Hf La O O O O O Ta Ta O O O O O La O O O La Ta O La O O Ta", "tags": "100010011000011001001011001001101010111110011001111100111000010011110011221211122212221211122112112121212221221112121211222212211112221121112121111111111111111111111111", "positions_angstrom": [[8.844, 9.566, 9.432], [10.329, 9.98, 5.637], [3.38, 1.358, 6.34], [6.757, 5.049, 8.534], [0.942, 9.348, 9.922], [6.169, 8.656, 5.837], [4.841, 9.188, 8.019], [1.23, 9.406, 11.49], [6.87, 3.825, 10.841], [3.032, 5.545, 5.412], [8.821, 7.913, 5.713], [7.364, 7.682, 6.38], [7.902, 3.769, 6.565], [8.006, 5.591, 12.554], [4.529, 0.763, 10.1], [0.332, 0.782, 6.455], [10.494, 8.426, 7.745], [4.724, 1.976, 8.957], [10.331, 9.633, 8.834], [9.469, 2.91, 8.561], [9.949, 3.576, 14.757], [4.723, 3.605, 9.161], [5.046, 5.694, 10.602], [6.056, 1.15, 8.36], [10.488, 4.592, 6.857], [1.016, 7.548, 5.446], [10.354, 3.445, 9.824], [3.54, 8.05, 6.074], [9.413, 3.357, 7.0], [4.872, 5.862, 12.215], [2.679, 2.711, 12.2], [0.295, 0.471, 8.059], [0.717, 2.243, 10.466], [10.304, 8.426, 6.115], [5.164, 4.411, 12.921], [1.853, 0.997, 6.02], [3.627, 8.263, 15.642], [5.876, 7.068, 12.596], [2.299, 7.29, 13.115], [8.216, 2.881, 12.89], [1.361, 1.78, 11.879], [9.912, 2.078, 6.133], [6.963, 6.157, 6.077], [6.406, 9.361, 9.997], [0.868, 4.615, 9.326], [3.625, 4.202, 6.178], [1.872, 6.428, 7.577], [10.429, 9.286, 12.383], [7.665, 8.457, 9.486], [3.406, 6.172, 12.766], [5.883, 4.567, 9.798], [8.783, 1.084, 14.729], [3.558, 1.579, 7.947], [3.666, 2.724, 5.488], [2.937, 4.613, 17.385], [5.444, 10.272, 9.102], [2.249, 8.179, 11.777], [4.324, 0.111, 5.873], [2.386, 6.914, 6.094], [5.187, 4.408, 6.546], [7.48, 7.823, 7.98], [8.123, 4.122, 11.851], [4.714, 9.126, 6.418], [2.556, 3.998, 7.401], [2.881, 3.648, 14.805], [9.436, 2.35, 13.893], [7.497, 7.129, 12.305], [0.966, 6.603, 13.676], [6.7, 4.818, 6.923], [1.29, 4.928, 7.813], [9.457, 4.135, 10.957], [7.837, 7.398, 10.707], [6.512, 5.827, 24.445], [1.262, 8.581, 22.684], [8.574, 0.825, 16.961], [1.254, 5.853, 22.493], [1.207, 4.326, 19.275], [10.14, 1.884, 20.164], [9.832, 4.7, 20.783], [4.766, 8.582, 22.672], [4.764, 0.607, 22.487], [6.512, 0.576, 24.44], [6.528, 10.061, 20.791], [3.01, 5.828, 24.439], [10.015, 9.7, 22.982], [8.26, 1.864, 24.077], [4.854, 2.216, 18.815], [8.261, 7.112, 24.074], [1.441, 0.899, 20.415], [10.288, 2.01, 17.25], [4.861, 9.272, 15.361], [4.762, 1.865, 24.071], [4.761, 3.331, 22.682], [4.805, 0.711, 20.359], [6.481, 4.698, 20.889], [10.012, 8.265, 24.509], [4.974, 4.778, 18.857], [10.08, 8.653, 19.245], [6.51, 8.268, 24.496], [4.837, 6.252, 20.391], [4.762, 7.117, 24.066], [9.558, 6.823, 15.731], [6.51, 3.018, 24.506], [6.593, 2.01, 20.692], [1.258, 3.328, 22.681], [10.009, 5.823, 24.445], [8.268, 8.577, 22.684], [8.47, 6.037, 17.113], [10.007, 4.447, 22.974], [10.008, 3.016, 24.502], [3.979, 6.657, 15.717], [8.046, 4.751, 18.903], [8.202, 6.197, 20.439], [3.008, 4.449, 22.974], [9.968, 9.917, 20.854], [3.015, 8.267, 24.496], [3.094, 3.547, 19.147], [10.015, 0.575, 24.453], [8.216, 0.705, 20.353], [3.127, 4.795, 20.79], [3.009, 3.017, 24.501], [3.015, 9.7, 22.97], [8.267, 0.602, 22.496], [4.763, 5.852, 22.489], [3.023, 7.328, 20.602], [1.26, 1.864, 24.073], [3.016, 0.576, 24.438], [4.362, 7.254, 18.53], [2.989, 9.907, 20.773], [6.524, 7.223, 20.5], [9.845, 3.566, 18.975], [6.512, 4.449, 22.976], [8.258, 3.324, 22.682], [1.259, 7.114, 24.073], [1.269, 7.468, 18.854], [10.025, 7.247, 20.718], [8.259, 5.852, 22.492], [1.264, 6.059, 20.402], [8.638, 10.134, 18.648], [3.069, 2.03, 20.712], [1.257, 0.606, 22.492], [1.237, 9.997, 18.819], [6.518, 9.7, 22.971], [6.499, 3.398, 19.319], [6.523, 10.232, 14.09], [4.314, 10.087, 18.695], [4.883, 1.531, 14.088], [9.958, 4.701, 17.306], [2.634, 8.359, 14.331], [10.178, 9.995, 16.544], [4.735, 5.269, 16.872], [1.136, 0.663, 17.161], [8.68, 7.317, 18.592], [2.096, 1.817, 18.425], [5.239, 3.624, 16.255], [7.952, 8.295, 13.33], [2.31, 0.83, 15.804], [10.168, 8.586, 14.455], [6.523, 5.97, 16.795], [0.203, 1.827, 12.995], [1.988, 0.309, 11.794], [4.536, 1.149, 16.639], [3.964, 3.054, 13.532], [8.01, 2.172, 18.51], [0.98, 4.99, 15.553], [6.759, 0.453, 16.269], [2.764, 8.728, 16.961], [3.092, 8.549, 18.97]]}, "run_times": ["melt and quench of 2 cells with the learned potential PET-MAD, 64 runs (168 atoms): 2,310 to 6,753 s each on 4 vCPUs (AMD EPYC, Intel Xeon).", "r²SCAN relaxation, 128 runs (168 atoms): 128 to 709 s each on 16 vCPUs (AMD EPYC, Intel Xeon).", "HSE06 single point, 4 runs (168 atoms): 451 to 754 s each on 16 vCPUs (AMD EPYC)."]}